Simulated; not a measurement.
{"formula": "RbVO(P2O7)", "space_group": "P2_1/c", "property": "refractive index and optical absorption", "method": {"name": "r²SCAN by independent particles, moved to HSE06's gap, without excitons, local fields, phonons or spin–orbit coupling", "program": "dft", "known_error": "In our tests on 54 crystals with direct gaps over 1.2 eV, it missed the refractive index measured below the gap by 3% on average, while Abbe numbers were about a quarter too high, and absorption near the edge was often only half the measured."}, "notes": ["The onsets share the error of HSE06's gap. In our tests on 25 oxides of early transition metals to which it gave 2 to 4 eV, HSE06 missed the measured gap, mostly an edge of absorption, by 0.4 eV on average, and was usually too wide.", "The remaining notes are on the crystal's structure and ground state.", "In our tests on thirteen oxides of pentavalent V, the gap in r²SCAN was from 13% narrower than the measured one to 30% wider, and more often wider."], "caution": "The crystal's structure or ground state is in some doubt; see the notes after the results.", "structure": {"cell": {"a": 4.694, "b": 9.078, "c": 16.617, "beta": 91.62}, "sites": [["Rb", "4e", 0.1487, 0.1654, 0.4187], ["V", "4e", 0.1033, 0.0851, 0.1656], ["P", "4e", 0.3515, 0.0879, 0.7416], ["P", "4e", 0.4077, 0.7043, 0.9002], ["O", "4e", 0.0356, 0.0229, 0.8981], ["O", "4e", 0.0958, -0.0185, 0.7415], ["O", "4e", 0.1615, 0.739, 0.3459], ["O", "4e", 0.2846, 0.253, 0.2554], ["O", "4e", 0.3501, 0.1825, 0.0922], ["O", "4e", 0.3201, 0.6427, 0.9781], ["O", "4e", 0.4141, 0.5335, 0.7003], ["O", "4e", 0.4647, 0.0686, 0.6516]], "relaxed_in": "r²SCAN", "starting_structure": "a measured one from the Crystallography Open Database"}, "values": {"refractive_index_at_long_wavelengths": 1.76, "electronic_permittivity": 3.08, "refractive_index_at_589_nm": 1.81, "refractive_index_at_589_nm_by_polarisation": {"at 21° from c": 1.76, "along b": 1.81, "at 22° from a": 1.86}, "birefringence_at_long_wavelengths": 0.084, "birefringence_at_589_nm": 0.106, "abbe_number": 17, "onset_of_direct_absorption_at_1_per_μm_eV": 3.54, "onset_above_band_gap_eV": 0.04, "onset_of_direct_absorption_at_10_per_μm_eV": 3.74, "direct_absorption_at_589_nm_per_μm": 0, "efficiency_of_an_ideal_solar_cell_0.5_μm_thick_by_direct_absorption_percent": 1.1}, "ground_state": {"method": "r²SCAN", "program": "dft", "energy_above_hull_meV_per_atom": 0, "magnetic_order": "none"}, "notes_on_the_results": {"notes": ["Every transition is moved up by 1.29 eV, which makes the least direct gap 3.49 eV, as in HSE06. That is also its band gap.", "The transition across r²SCAN's least direct gap, at Γ, is forbidden or nearly so: its Kane energy 2|p|²/m is under 0.01 eV. The first transition at that point whose mean Kane energy is 1 eV or more lies 0.51 eV higher.", "Some polarisation reaches 1 per μm at 3.52 eV, and at 3.61 eV all of them do, a spread of 0.10 eV. The first polarisation lies along b and the last at 36° from a, 90° apart.", "Up to 10 eV, the mean ε₂, smoothed by 0.1 eV, has peaks of 2.0 at 3.9 eV, 2.0 at 5.2 eV, 2.2 at 6.5 eV and 1.9 at 8.1 eV.", "The remaining notes are on the crystal's structure and ground state.", "Learned potentials relaxed some other structures of this formula and put them higher, and DFT didn't calculate them, so one may still be lower."]}, "run_times": {"this_property": ["HSE06 single point with band energies (48 atoms, 20 k-points, bands at 6 k-points): 44 s on 32 vCPUs (AMD EPYC).", "r²SCAN single point with independent-particle optics (48 atoms, 30 k-points, 328 bands, k·p interpolation between the k-points): 58 s on 16 vCPUs (AMD EPYC).", "r²SCAN single point with independent-particle optics (48 atoms, 30 k-points, 1 k-point for the optics, 89 empty bands): 37 s on 16 vCPUs (AMD EPYC).", "Together these used 49 vCPU-minutes."]}}